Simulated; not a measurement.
{"formula": "Cs4CdSb2", "space_group": "R-3m", "property": "Mössbauer parameters", "of": {"nucleus": "121Sb"}, "method": {"name": "r²SCAN+rVV10", "program": "dft", "known_error": "In our tests its isomer shifts missed 16 measured ones by 0.5 mm/s on average, and its quadrupole couplings missed 83 measured ones of various elements, three of them Sb's, by 10% in the median."}, "notes": ["The parameters are for atoms at rest. Velocities are for the γ ray of 37.13 keV. The coupling is eQVzz, for the ground level's tabulated quadrupole moment Q of −543 mb (Stone, IAEA, INDC(NDS)-0833, 2021).", "The isomer shift is against InSb, from the density at the nucleus by a straight line that is fitted to the measured shifts of 16 sites. In our tests that line put InSb itself at +0.47 mm/s, and not at zero. How well it ranks similar crystals hasn't been tested.", "Spin–orbit coupling is left out, which can move the gradients at and beside Sb. In our tests it moved some heavy elements' by next to nothing, and Bi's in Bi₂Se₃ by over half.", "The remaining notes are on the crystal's structure and ground state.", "Without spin–orbit coupling, a narrow gap in r²SCAN+rVV10 of a compound of Sb, Te, Hg or Tl can be too wide as well as too narrow."], "structure": {"cell": {"a": 6.508, "c": 30.987}, "sites": [["Cs", "6c", 0, 0, 0.2078], ["Cs", "6c", 0, 0, 0.3778], ["Cd", "3a", 0, 0, 0], ["Sb", "6c", 0, 0, 0.0855]], "relaxed_in": "r²SCAN+rVV10", "starting_structure": "a calculated one from the Open Quantum Materials Database"}, "values": {"sites": {"Sb": {"isomer_shift_mm_per_s": 0.43, "quadrupole_coupling_mm_per_s": -7.22, "Vzz_1e21_V_per_m2": 16.5, "asymmetry": 0, "Vzz_axis": "along c (towards a neighbouring Cd)"}}}, "ground_state": {"method": "r²SCAN+rVV10", "program": "dft", "energy_above_hull_meV_per_atom": 0, "magnetic_order": "none"}, "notes_on_the_results": {"notes": ["By Löwdin's projections, Sb's valence shell holds 1.68 s and 4.12 p electrons, of which the p orbital along the axis of Vzz holds 1.27 electrons, and the two across it 1.43 each on average. These counts move charge from anions to cations, so they compare only between sites with like neighbours, and to about 0.03 electron. In our tests an imbalance of under 0.2 electron followed the gradient poorly. In a few test crystals an s electron was worth about −19 mm/s of shift, and a p electron +1."]}, "run_times": {"this_property": ["r²SCAN+rVV10 single point with electric field gradients (7 atoms, 108 k-points): 23 s on 4 vCPUs (Intel Xeon).", "r²SCAN+rVV10 single point (7 atoms, 108 k-points): 26 s on 4 vCPUs (Intel Xeon).", "Together these used 3.3 vCPU-minutes."]}}